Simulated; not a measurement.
{"formula": "PbBi2O4", "space_group": "C2/m", "property": "band gap", "method": {"name": "HSE06, without phonons or spin–orbit coupling, but for the values that name the coupling", "program": "dft", "known_error": "In our tests on 150 semiconductors to which it gave 1 to 4 eV, HSE06 missed the measured gap by 0.3 eV on average, and was up to about 1 eV too narrow in ionic ones."}, "notes": ["HSE06's band edges were sought on its k-mesh, at points where the ground state's bands lie at or near their edges, and where its own levels pointed to a narrower gap. So a place that symmetry doesn't fix is usually taken from those bands, and is only rough.", "The change that spin–orbit coupling makes to the gap is from HSE06 made self-consistent with it.", "In our tests on 16 gaps under 4 eV, HSE06 with the coupling was 0.2 eV narrower than measured on average, and it can be 1 eV narrower in an ionic crystal.", "Coordinates of k are in the reciprocal axes of the conventional cell."], "structure": {"cell": {"a": 19.742, "b": 4.318, "c": 5.836, "beta": 90.83}, "sites": [["Pb", "4i", 0.2312, 0, 0.2657], ["Bi", "4i", 0.1055, 0, 0.7974], ["Bi", "4i", 0.4304, 0, 0.7347], ["O", "4i", 0.0828, 0, 0.158], ["O", "4i", 0.2077, 0, 0.8688], ["O", "4i", 0.3365, 0, 0.583], ["O", "4i", 0.4043, 0, 0.0879]], "relaxed_in": "r²SCAN+rVV10", "starting_structure": "a calculated one from the Open Quantum Materials Database"}, "values": {"band_gap_eV": 2.87, "gap_type": "indirect", "valence_top_at": "near k = (0.97, 0.45, −0.49)", "conduction_bottom_at": "zone-boundary point k = (0.5, 0.5, −0.5)", "least_direct_gap_eV": 2.92, "least_direct_gap_at": "near k = (0.55, 0.46, −0.48)", "band_gap_with_spin_orbit_eV": 2.75, "least_direct_gap_with_spin_orbit_eV": 2.8}, "ground_state": {"method": "r²SCAN+rVV10", "program": "dft", "energy_above_hull_meV_per_atom": 56, "band_gap_eV": 2.28, "band_gap_with_spin_orbit_eV": 2.16, "magnetic_order": "none"}, "notes_on_the_results": {"notes": ["At their nearest, the two edges' k-points lie 0.17 Å⁻¹ apart.", "The remaining notes are on the crystal's structure and ground state.", "Another structure of this formula, one built by analogy with a form of PbAs₂O₄, in space group P2_1/c, lies 34 meV per atom below the crystal."]}, "run_times": {"this_property": ["HSE06 single point with band energies, 2 runs (14 atoms): 19 s (25 k-points, bands at 3 k-points) and 39 s (48 k-points, bands at 6 k-points) on 16 vCPUs (Intel Xeon).", "HSE06+SOC single point with band energies (14 atoms, 25 k-points, bands at 3 k-points): 2.8 min on 16 vCPUs (Intel Xeon).", "Together these used 60 vCPU-minutes."]}}